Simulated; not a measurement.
{"material": "amorphous SiO₂/largely crystalline HfO₂ with an oxide layer of 50% Ti and 50% U", "family": "dipole layers between amorphous silica and largely crystalline hafnia", "design": {"dopant": "U", "codopant": "Ti", "share": 50}, "added_cations_1e14_per_cm2": {"Ti": 3.63, "U": 3.63}, "method": "Learned potentials made this structure. NEP89 quenched the two films, and PET-MAD relaxed them, and then, with every mass set to 25 u, melted the middle of the stack at 5000 K, held it at 3200 K for 4.5 ps, cooled it to 1400 K in 9 ps and then to 100 K, and relaxed it. r²SCAN at 500 eV (PAW, Γ point, dipole correction) then relaxed it for up to 12 steps, towards 0.12 eV/Å. Atoms tagged 0 stayed where the potentials put them, and those tagged 2 moved as one body. The undoped stacks' and crystalline oxides' values were calculated beforehand in the DFT code, with the same PAW files. A threshold shift is the vacuum step of a blank, which is the same stack with a layer of HfO₂, less this stack's.", "check_against_measurements": "This method missed its check: for six elements, differences between mean shifts were 0.32 V off, where 0.25 was allowed and predicting no change gives 0.44. That supports a large change's direction, and not its size. The other quantities are unchecked. Measured with Ti alone, in other stacks: about +0.25 V for 1 nm of its oxide (Maeng et al., Applied Physics Letters 96, 082905, 2010). No measured shift was compared for U.", "limits": "There is no silicon channel, gate metal or fixed charge, and the layer was put at the interface by hand. The potentials have no explicit long-range electrostatics. PET-MAD's energies favour large dipoles more than r²SCAN's do, so it probably exaggerates differences between layers. The slab's free faces can set its gap. The melt's height is fixed by an assumed volume for each oxide, which the added thickness mostly repeats.", "note": "This is one small glass. Its step scatters from glass to glass by 0.6 to 1.2 V, depending on the layer, so only the mean of many is a prediction. A state's shares are as the DFT code divides it among the atoms, and another division would give other shares.", "zero_of_the_shifts": "The blank only adds HfO₂ to HfO₂, which should shift nothing, yet its vacuum step lies 0.26 ± 0.05 V from that of the stack with no layer, for an unknown cause. So the zero of these shifts is unsure by about that much, and those from the blank were mostly more negative than the measured ones. This layer's mean shift is negative from the blank and positive from the stack with no layer, so the calculation doesn't show which way it moves a threshold.", "threshold_shift_of_all_cells_V": {"mean": -0.193, "standard_error": 0.068, "cells": 116, "mean_from_the_stack_with_no_layer": 0.072}, "r2SCAN": {"vacuum_step_hafnia_less_silica_eV": -1.626, "slab_gap_eV": 1.36, "highest_filled_state_shares": {"O": 0.94, "Si": 0.0, "Hf": 0.04, "U": 0.01, "Ti": 0.0}, "lowest_empty_state_shares": {"O": 0.09, "Si": 0.0, "Hf": 0.0, "U": 0.9, "Ti": 0.0}, "threshold_shift_V": 0.208, "largest_force_left_eV_per_angstrom": 0.108, "dopants": {"Ti": {"effective_coordination_number": 4.57, "oxygen_bond_angstrom": 1.869, "share_of_its_oxygens_on_Si": 0.56, "share_of_its_oxygens_on_Hf": 0.33}, "U": {"effective_coordination_number": 4.49, "oxygen_bond_angstrom": 2.012, "share_of_its_oxygens_on_Si": 0.37, "share_of_its_oxygens_on_Hf": 0.47}}, "Si_O_Si_bridges": 38, "oxygens_on_one_Si": 20, "O_O_bonds": 0}, "structure_from_the_learned_potentials": {"cell_angstrom": [10.5, 10.5, 30.0], "elements": "O O O O O O Si O O O O O Si Si O O Si O O Si O O Si Si O O O Si O Si Si O O O O O Si O O O Si O O Si Si Si O Si Si Si Si Si O O Si Si O O O O O Si O O Si O O O O O O O Hf O Hf Hf O Hf Hf Hf O Hf O O O O O O O Hf Hf O Hf Hf O O O O Hf O O O Hf O O O O Hf O O O O O Hf O O O Hf Hf Hf O Hf O O O Hf Hf O O O O O O O O O O Hf Hf O O O Hf O O O O O U Ti Ti O U O Ti O O O O O Ti O U O O U O O O O O O", "tags": "1101110100001111010000111111010101100110101000101111100111111001100000012111212122221221212121112122112121121112211121111222212211221222212111221111111111111111111111111111", "positions_angstrom": [[8.026, 1.475, 11.682], [8.474, 6.997, 21.124], [5.738, 10.232, 6.383], [6.866, 9.224, 15.569], [3.478, 5.304, 13.406], [4.46, 0.945, 10.78], [6.43, 6.566, 7.611], [1.365, 5.35, 14.744], [1.25, 0.537, 7.496], [0.655, 1.933, 5.376], [3.642, 8.702, 6.821], [6.142, 5.999, 9.133], [7.284, 0.73, 12.893], [5.14, 6.837, 10.103], [10.058, 1.306, 9.164], [1.982, 3.255, 16.727], [0.728, 7.141, 8.012], [2.219, 1.756, 9.582], [9.621, 7.134, 5.465], [8.644, 1.46, 8.35], [10.139, 5.967, 7.769], [3.02, 0.403, 5.703], [8.705, 7.078, 13.159], [0.266, 9.041, 13.151], [9.582, 6.035, 12.3], [5.032, 8.147, 13.348], [9.345, 3.668, 11.248], [2.101, 4.464, 13.52], [0.461, 9.756, 5.27], [6.233, 8.337, 12.275], [0.999, 1.764, 8.532], [4.777, 5.826, 11.28], [2.16, 6.698, 7.36], [1.08, 7.485, 9.584], [4.107, 3.117, 12.266], [4.944, 6.432, 6.897], [1.363, 0.512, 5.879], [7.83, 2.519, 9.302], [3.541, 6.996, 15.748], [7.773, 0.113, 8.124], [3.338, 0.55, 9.684], [8.379, 9.39, 5.954], [6.703, 3.759, 11.418], [7.14, 9.61, 7.011], [4.124, 10.233, 6.76], [3.674, 7.267, 7.532], [5.823, 1.399, 13.122], [10.28, 2.947, 6.36], [1.788, 8.455, 10.686], [10.064, 4.479, 12.451], [9.021, 0.851, 15.587], [7.966, 2.886, 10.89], [1.193, 4.527, 12.182], [0.056, 8.493, 7.416], [9.87, 8.713, 5.964], [4.422, 1.534, 12.302], [0.665, 9.173, 11.603], [0.74, 10.416, 13.932], [1.938, 10.253, 17.091], [6.085, 6.677, 16.473], [8.032, 1.423, 16.714], [9.252, 5.818, 6.413], [8.962, 2.128, 6.898], [5.731, 8.2, 10.749], [3.387, 3.678, 17.463], [9.746, 4.379, 5.769], [3.961, 7.389, 9.127], [6.796, 8.162, 7.674], [7.65, 5.815, 6.818], [4.055, 0.388, 8.254], [0.745, 3.134, 7.676], [2.613, 9.651, 10.0], [5.057, 6.685, 23.2], [0.954, 7.815, 14.015], [5.237, 0.525, 19.198], [10.174, 3.549, 20.684], [5.056, 2.801, 24.673], [7.218, 8.611, 20.662], [3.306, 4.097, 24.303], [0.002, 6.634, 15.701], [1.557, 2.801, 24.675], [6.808, 9.348, 24.3], [10.307, 0.318, 22.914], [6.807, 2.847, 22.718], [8.924, 9.502, 20.996], [5.059, 8.053, 24.671], [5.056, 10.493, 24.725], [3.226, 0.736, 13.027], [3.305, 2.846, 22.718], [3.242, 5.682, 20.133], [3.307, 9.347, 24.3], [10.285, 0.614, 18.566], [6.804, 4.097, 24.303], [0.042, 0.084, 20.495], [5.396, 9.541, 20.628], [4.555, 4.213, 20.669], [3.307, 0.319, 22.911], [3.082, 9.267, 14.985], [8.555, 6.683, 23.201], [10.31, 8.098, 22.714], [1.408, 9.236, 21.015], [8.412, 4.17, 21.167], [10.307, 9.345, 24.302], [1.351, 1.601, 21.088], [3.308, 5.57, 22.914], [1.663, 6.671, 21.106], [5.09, 1.741, 21.079], [1.556, 6.683, 23.198], [6.934, 4.946, 19.196], [10.106, 5.675, 19.561], [10.383, 1.783, 15.654], [8.557, 8.052, 24.672], [8.556, 10.494, 24.73], [6.487, 3.574, 20.672], [3.349, 0.246, 19.845], [6.61, 2.208, 19.186], [10.308, 2.845, 22.721], [8.393, 1.453, 18.637], [10.38, 7.522, 20.601], [3.173, 2.463, 20.514], [10.36, 8.685, 19.02], [5.058, 1.434, 23.2], [3.308, 8.096, 22.716], [1.556, 5.243, 24.726], [5.056, 5.243, 24.727], [3.162, 8.547, 17.084], [1.557, 1.433, 23.202], [8.558, 2.802, 24.676], [7.564, 4.372, 16.646], [6.954, 7.598, 18.886], [8.553, 5.243, 24.729], [6.805, 5.569, 22.913], [3.788, 2.474, 18.555], [6.81, 8.098, 22.715], [1.556, 8.051, 24.67], [6.809, 0.321, 22.913], [1.558, 10.492, 24.728], [3.401, 8.818, 20.691], [10.306, 4.097, 24.305], [10.26, 4.869, 16.678], [4.647, 6.95, 21.038], [8.931, 7.061, 17.201], [8.559, 1.434, 23.204], [10.304, 5.569, 22.915], [9.093, 1.631, 20.81], [8.809, 6.671, 14.699], [9.877, 3.874, 13.952], [6.956, 9.735, 12.435], [2.318, 0.799, 14.911], [0.284, 9.541, 17.45], [0.518, 3.539, 15.53], [3.096, 7.788, 18.994], [3.19, 7.434, 13.866], [1.838, 4.048, 20.474], [6.011, 4.949, 15.847], [9.404, 3.25, 18.776], [9.219, 8.636, 13.117], [9.502, 9.856, 16.16], [2.705, 7.72, 11.86], [4.627, 3.949, 16.433], [5.328, 4.482, 12.384], [7.259, 10.163, 18.891], [8.621, 5.202, 18.172], [1.947, 2.984, 14.177], [1.103, 7.902, 16.824], [6.955, 8.448, 17.166], [6.053, 4.787, 14.047], [7.224, 7.094, 12.552], [8.279, 0.803, 14.166], [3.22, 5.083, 18.263], [4.904, 9.527, 17.667], [3.825, 1.347, 15.689]]}, "structure_after_r2SCAN": {"cell_angstrom": [10.5, 10.5, 30.0], "elements": "O O O O O O Si O O O O O Si Si O O Si O O Si O O Si Si O O O Si O Si Si O O O O O Si O O O Si O O Si Si Si O Si Si Si Si Si O O Si Si O O O O O Si O O Si O O O O O O O Hf O Hf Hf O Hf Hf Hf O Hf O O O O O O O Hf Hf O Hf Hf O O O O Hf O O O Hf O O O O Hf O O O O O Hf O O O Hf Hf Hf O Hf O O O Hf Hf O O O O O O O O O O Hf Hf O O O Hf O O O O O U Ti Ti O U O Ti O O O O O Ti O U O O U O O O O O O", "tags": "1101110100001111010000111111010101100110101000101111100111111001100000012111212122221221212121112122112121121112211121111222212211221222212111221111111111111111111111111111", "positions_angstrom": [[7.692, 1.307, 11.608], [7.89, 6.81, 21.094], [5.738, 10.232, 6.383], [6.427, 9.124, 15.565], [3.169, 5.21, 13.402], [4.354, 0.828, 10.836], [6.43, 6.566, 7.611], [1.058, 5.205, 14.788], [1.25, 0.537, 7.496], [0.655, 1.933, 5.376], [3.642, 8.702, 6.821], [6.142, 5.999, 9.133], [6.991, 0.651, 12.894], [5.084, 6.766, 10.098], [10.052, 1.325, 9.168], [1.589, 3.052, 16.696], [0.728, 7.141, 8.012], [2.211, 1.738, 9.585], [9.621, 7.134, 5.465], [8.644, 1.46, 8.35], [10.139, 5.967, 7.769], [3.02, 0.403, 5.703], [8.458, 6.978, 13.108], [0.029, 8.941, 13.082], [9.279, 5.887, 12.26], [4.743, 8.003, 13.404], [9.113, 3.481, 11.284], [1.806, 4.342, 13.556], [0.461, 9.756, 5.27], [5.971, 8.225, 12.362], [0.999, 1.764, 8.532], [4.595, 5.727, 11.211], [2.16, 6.698, 7.36], [1.024, 7.448, 9.592], [3.829, 3.028, 12.221], [4.944, 6.432, 6.897], [1.363, 0.512, 5.879], [7.736, 2.469, 9.265], [3.14, 6.838, 15.758], [7.773, 0.113, 8.124], [3.29, 0.5, 9.666], [8.379, 9.39, 5.954], [6.473, 3.635, 11.38], [7.14, 9.61, 7.011], [4.124, 10.233, 6.76], [3.674, 7.267, 7.532], [5.566, 1.372, 13.177], [10.28, 2.947, 6.36], [1.681, 8.449, 10.68], [9.79, 4.352, 12.449], [8.656, 0.733, 15.586], [7.733, 2.748, 10.863], [0.912, 4.429, 12.214], [0.056, 8.493, 7.416], [9.87, 8.713, 5.964], [4.183, 1.455, 12.327], [0.535, 9.158, 11.575], [0.421, 10.287, 13.934], [1.551, 10.132, 17.072], [5.697, 6.57, 16.408], [7.62, 1.294, 16.673], [9.252, 5.818, 6.413], [8.962, 2.128, 6.898], [5.581, 8.129, 10.811], [2.959, 3.526, 17.457], [9.746, 4.379, 5.769], [3.961, 7.389, 9.127], [6.796, 8.162, 7.674], [7.65, 5.815, 6.818], [4.055, 0.388, 8.254], [0.745, 3.134, 7.676], [2.518, 9.619, 9.97], [4.46, 6.5, 23.171], [0.685, 7.685, 13.942], [4.7, 0.354, 19.184], [9.611, 3.39, 20.672], [4.459, 2.616, 24.644], [6.656, 8.416, 20.639], [2.709, 3.912, 24.274], [-0.341, 6.467, 15.728], [0.96, 2.616, 24.647], [6.211, 9.163, 24.272], [9.71, 0.133, 22.886], [6.209, 2.662, 22.69], [8.406, 9.266, 20.898], [4.462, 7.868, 24.642], [4.459, 10.308, 24.696], [2.984, 0.658, 13.067], [2.708, 2.661, 22.689], [2.668, 5.518, 20.123], [2.71, 9.162, 24.272], [9.776, 0.478, 18.52], [6.207, 3.912, 24.274], [-0.496, -0.079, 20.452], [4.842, 9.362, 20.59], [3.983, 4.047, 20.65], [2.71, 0.134, 22.882], [2.754, 9.132, 14.975], [7.958, 6.498, 23.172], [9.713, 7.913, 22.686], [0.846, 9.086, 21.049], [7.838, 3.976, 21.139], [9.71, 9.16, 24.273], [0.776, 1.444, 21.059], [2.711, 5.385, 22.885], [1.08, 6.518, 21.076], [4.52, 1.569, 21.051], [0.959, 6.498, 23.17], [6.389, 4.714, 19.106], [9.549, 5.515, 19.564], [10.037, 1.627, 15.666], [7.96, 7.867, 24.643], [7.959, 10.309, 24.701], [5.91, 3.402, 20.638], [2.792, 0.083, 19.805], [6.066, 2.013, 19.172], [9.71, 2.66, 22.692], [7.862, 1.315, 18.615], [9.807, 7.392, 20.579], [2.61, 2.288, 20.49], [9.951, 8.547, 18.978], [4.461, 1.249, 23.171], [2.711, 7.911, 22.687], [0.959, 5.058, 24.697], [4.459, 5.058, 24.699], [2.727, 8.394, 17.093], [0.959, 1.248, 23.174], [7.961, 2.618, 24.647], [7.132, 4.238, 16.574], [6.515, 7.417, 18.839], [7.956, 5.058, 24.7], [6.208, 5.384, 22.884], [3.322, 2.317, 18.54], [6.213, 7.913, 22.686], [0.959, 7.867, 24.641], [6.212, 0.136, 22.884], [0.96, 10.308, 24.699], [2.83, 8.662, 20.694], [9.708, 3.912, 24.276], [9.838, 4.696, 16.659], [4.072, 6.783, 21.023], [8.535, 6.896, 17.188], [7.962, 1.25, 23.175], [9.707, 5.384, 22.886], [8.542, 1.436, 20.744], [8.551, 6.63, 14.66], [9.565, 3.763, 13.954], [6.644, 9.629, 12.591], [1.993, 0.7, 14.908], [-0.132, 9.451, 17.428], [0.123, 3.402, 15.533], [2.573, 7.649, 18.982], [2.884, 7.327, 13.873], [1.283, 3.88, 20.434], [5.58, 4.83, 15.805], [8.862, 3.122, 18.74], [8.993, 8.514, 12.945], [9.069, 9.716, 16.139], [2.549, 7.673, 11.861], [4.196, 3.837, 16.432], [5.086, 4.362, 12.314], [6.752, 9.998, 18.849], [8.103, 5.072, 18.154], [1.648, 2.842, 14.168], [0.693, 7.803, 16.788], [6.55, 8.337, 17.148], [5.715, 4.678, 14.015], [6.942, 6.967, 12.613], [8.019, 0.743, 14.126], [2.703, 4.92, 18.246], [4.462, 9.348, 17.634], [3.506, 1.202, 15.698]]}, "run_times": ["melt and quench of 2 cells with the learned potential PET-MAD, 64 runs (172 atoms): 2,239 to 7,518 s each on 4 vCPUs (AMD EPYC, Intel Xeon).", "r²SCAN relaxation, 127 runs (172 atoms): 419 to 7,161 s each on 16 vCPUs (AMD EPYC, Intel Xeon).", "HSE06 single point, 3 runs (172 atoms): 728 to 854 s each on 16 vCPUs (AMD EPYC)."]}